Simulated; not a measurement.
{"formula": "Ir2S3", "space_group": "R-3c", "property": "electronic permittivity and Born charges", "method": {"name": "HSE06 perturbation theory, with the ions held, on the structure from r²SCAN", "program": "dft", "known_error": "In our tests of HSE06 on 19 crystals without moments, the electronic permittivity was typically 2% from the measured one, and at worst 35% too low."}, "notes": ["The indices and the reflectance, at normal incidence, hold well below the gap and above the vibrations, and the polarisability is by Clausius and Mossotti's relation. A single permittivity is a mean over directions, and the single index and the reflectance follow from the mean electronic permittivity. The principal indices are listed lowest first, and the birefringence is their spread.", "Tensors have x along a and y in the plane of a and b, and a Born tensor is that of the atom at its site's listed position, with a row for each direction of the field.", "The structure's stability wasn't tested in HSE06.", "The values leave out spin–orbit coupling.", "The remaining notes are on the crystal's structure and ground state.", "The gap in r²SCAN is typically 20 to 30% too narrow, by our tests."], "caution": "Some of these results are doubtful; see the notes after them.", "structure": {"cell": {"a": 5.999, "c": 15.771}, "sites": [["Ir", "12c", 0, 0, 0.1483], ["S", "18e", 0.2969, 0, 0.25]], "relaxed_in": "r²SCAN", "starting_structure": "a calculated one from the Materials Project"}, "values": {"electronic_permittivity": 13.3, "refractive_index": 3.64, "principal_refractive_indices": [3.616, 3.616, 3.698], "birefringence": 0.082, "reflectance_below_the_gap": 0.324, "electronic_polarisability_Å3_per_formula_unit": 15.7, "electronic_permittivity_tensor": [[13.1, 0, 0], [0, 13.1, 0], [0, 0, 13.7]], "born_charges_e": [{"site": "Ir", "mean": -0.96, "tensor": [[-1.04, 0.61, 0], [-0.61, -1.04, 0], [0, 0, -0.79]]}, {"site": "S", "mean": 0.64, "tensor": [[0.11, 0, 0], [0, 1.27, 0.73], [0, 0.61, 0.53]]}]}, "ground_state": {"method": "r²SCAN", "program": "dft", "energy_above_hull_meV_per_atom": 0, "magnetic_order": "none"}, "notes_on_the_results": {"notes": ["Where the gap without exact exchange is narrow or closed, as it is here, HSE06's electronic permittivity can be far off."]}, "run_times": {"this_property": ["HSE06 single point (10 atoms, 4×4×4 k-mesh): 8 s on 16 vCPUs (AMD EPYC).", "HSE06 DFPT permittivity and Born charges with their ground state (10 atoms, 4×4×4 k-mesh, further k-points of its own for the field's response): 34 s on 16 vCPUs (AMD EPYC).", "Together these used 11 vCPU-minutes."]}}